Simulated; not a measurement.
{"formula": "C17H20AlNS", "space_group": "P-1", "property": "spin–orbit splittings at the band edges", "method": {"name": "r²SCAN with spin–orbit coupling", "program": "dft", "known_error": "In our tests on 11 semiconductors with no atom heavier than tellurium, r²SCAN's split-off energies were typically 5% under the measured ones (in Carrier and Wei, arXiv:cond-mat/0403409), while its gaps are usually too narrow, and its spin splittings have had only one test against measurement (Sakano et al., arXiv:1205.3005)."}, "notes": ["The bands, and so the gap, were made self-consistent with spin–orbit coupling, with no atom moved.", "The crystal has an inversion, which with time reversal keeps every level twofold, so no band's spins are split.", "Coordinates of k are in the reciprocal axes of the conventional cell.", "The remaining notes are on the crystal's structure and ground state.", "In a crystal of molecules, the gap in r²SCAN+rVV10 was typically 35 to 45% narrower than by G₀W₀ in our tests."], "structure": {"cell": {"a": 8.34, "b": 10.114, "c": 11.045, "alpha": 61.97, "beta": 72.32, "gamma": 72.11}, "sites": [["N", "2i", 0.0055, 0.152, 0.2456], ["H", "2i", 0.0429, 0.2799, 0.8705], ["H", "2i", 0.0589, 0.7512, 0.5484], ["H", "2i", 0.152, 0.4537, 0.2691], ["H", "2i", 0.1663, 0.5531, 0.458], ["H", "2i", 0.1294, 0.4855, 0.1037], ["H", "2i", 0.1823, 0.0861, 0.5141], ["H", "2i", 0.2202, 0.695, 0.2015], ["H", "2i", 0.2536, 0.8916, 0.2612], ["H", "2i", 0.2809, 0.0565, 0.8851], ["H", "2i", 0.2611, 0.9351, 0.462], ["H", "2i", 0.2918, 0.2674, 0.5239], ["H", "2i", 0.3352, 0.4445, 0.1391], ["H", "2i", 0.3576, 0.48, 0.8714], ["H", "2i", 0.3095, 0.1705, 1.0078], ["H", "2i", 0.4011, 0.0437, 0.4458], ["H", "2i", 0.4506, 0.0233, 0.1112], ["H", "2i", 0.4693, 0.2858, 0.7767], ["H", "2i", 0.4903, 0.3261, 0.4565], ["H", "2i", 0.454, 0.1793, 0.6256], ["H", "2i", 0.4843, 0.212, 0.0306], ["Al", "2i", 0.2331, 0.1931, 0.2424], ["C", "2i", 0.0064, 0.0307, 0.2183], ["C", "2i", 0.0313, 0.192, 0.8456], ["C", "2i", 0.1184, 0.7938, 0.1957], ["C", "2i", 0.1444, 0.7527, 0.7618], ["C", "2i", 0.1452, 0.9584, 0.8198], ["C", "2i", 0.1466, 0.6479, 0.5998], ["C", "2i", 0.1386, 0.9036, 0.2281], ["C", "2i", 0.1648, 0.0682, 0.8535], ["C", "2i", 0.1995, 0.6292, 0.7168], ["C", "2i", 0.209, 0.5371, 0.5483], ["C", "2i", 0.2073, 0.4152, 0.185], ["C", "2i", 0.2726, 0.0515, 0.4337], ["C", "2i", 0.3174, 0.4976, 0.7793], ["C", "2i", 0.3268, 0.4054, 0.6099], ["C", "2i", 0.3799, 0.3881, 0.7258], ["C", "2i", 0.394, 0.2878, 0.5518], ["C", "2i", 0.385, 0.1422, 0.0854], ["S", "2i", 0.2905, 0.7973, 0.8126]], "relaxed_in": "r²SCAN+rVV10", "starting_structure": "a measured one from the Crystallography Open Database"}, "values": {"r²SCAN_gap_without_the_coupling_eV": 2.84, "r²SCAN_gap_with_the_coupling_eV": 2.84, "valence_top_at": "Γ", "conduction_bottom_at": "near k = (0.28, −0.07, 0.42)", "valence_spin_splitting_meV": 0, "valence_spin_splitting_coefficient_α_eV_Å": 0, "conduction_spin_splitting_meV": 0, "conduction_spin_splitting_coefficient_α_eV_Å": 0}, "ground_state": {"method": "r²SCAN+rVV10", "program": "dft", "energy_above_hull_meV_per_atom": 188, "magnetic_order": "none"}, "notes_on_the_results": {"notes": ["Without the coupling, neither edge is a threefold level that lies clear of the other bands, so no split-off energy is given.", "The remaining notes are on the crystal's structure and ground state.", "Its volume ends 6% smaller than in the measured structure from which it began. The calculation leaves out thermal and zero-point expansion."]}, "run_times": {"this_property": ["r²SCAN single point, 2 runs (80 atoms): 7 s (12 k-points) and 44 s (64 k-points) on 16 vCPUs.", "r²SCAN single point with band energies, 2 runs (80 atoms, 12 k-points): 18 s (bands at 82 k-points) and 18 s (bands at 51 k-points) on 16 vCPUs (AMD EPYC).", "r²SCAN+SOC single point with band energies (80 atoms, 12 k-points, with a search for the band edges over many further k-points): 72 s on 16 vCPUs (Intel Xeon).", "Together these used 42 vCPU-minutes."]}}